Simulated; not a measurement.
{"formula": "Ag2SnSe3", "space_group": "Imm2", "property": "point defect", "of": {"defect": "interstitial H"}, "method": {"name": "HSE06 supercell at one k-point, with the atoms held where r²SCAN+rVV10 left them after a search in PBEsol, and corrected for its size", "program": "VASP 6.6.1, with our DFT code for the band gap and the permittivities, and pydefect 0.10.1 for the correction", "known_error": "Hydrogen's levels were 0.09 eV from measured ones on average in eight semiconductors; those tests had no host whose gap r²SCAN closes."}, "notes": ["Charges from +1 to −1 were calculated, in a supercell of 48 atoms whose images lie 10.4 Å apart. There, at one mean-value k-point, away from Γ, VASP relaxed 13 defect structures with PBEsol, and then, with r²SCAN+rVV10, the best at each charge that the defect held. A relaxation stops, often at its first step in the second functional, once it is predicted to gain under 4 meV more in the first or 8 meV in the second, and that gain is counted. One that runs out of steps may have up to 50 meV left. The size correction (after Kumagai and Oba) uses a static permittivity of 10.0 to 13.0 by axis, from our DFT code's perturbation theory with r²SCAN. That functional gives this crystal next to no gap, so the permittivity is a rough one, from a coarse k-mesh that avoids the points of high symmetry, and with the response to a field in HSE06.", "The values leave out spin–orbit coupling.", "The remaining notes are on the crystal's structure and ground state.", "r²SCAN+rVV10 puts Cu's and Ag's filled d levels too high, so such a compound's gap is typically 0.6 to 1.1 eV too narrow, and can close."], "caution": "Some of these results are doubtful; see the notes after them.", "structure": {"cell": {"a": 4.216, "b": 12.638, "c": 6.156}, "sites": [["Ag", "4d", 0, 0.3357, 0], ["Sn", "2a", 0, 0, 0.0338], ["Se", "2b", 0, 0.5, 0.2707], ["Se", "4d", 0, 0.1679, 0.2512]], "relaxed_in": "r²SCAN+rVV10", "starting_structure": "a calculated one from the Open Quantum Materials Database"}, "values": {"host_band_gap_eV": 0.11, "stable_charges": [1, 0], "transition_levels": [{"charges": "+1/0", "above_valence_band_eV": 0.05, "below_conduction_band_eV": 0.06, "kind": "shallow donor"}]}, "ground_state": {"method": "r²SCAN+rVV10", "program": "our DFT code", "energy_above_hull_meV_per_atom": 34, "magnetic_order": "none"}, "notes_on_the_results": {"notes": ["VASP then ran HSE06 on two of the defect's structures and on the perfect cell, with the atoms held. Those are the states that were stable in r²SCAN or might become so, and the hybrid hasn't tested any other charge. The valence-band top is the perfect cell's highest level, moved by r²SCAN's step from its k-point to the true top, and the gap of 0.1 eV is HSE06's by our DFT code.", "As the Fermi level rises through the gap, the defect's charge goes from +1 to 0. (+1/0) is shallow: no deeper state of its electron was found, and a hydrogen-like model with a calculated band mass of 0.54 free-electron masses binds it by roughly 0.06 eV. No negative state was found to be stable in the gap.", "Counting from the valence-band top, the study from r²SCAN+rVV10's energies, in the same gap, has (+1/0) shallow, about 0.06 eV from the conduction-band bottom by a hydrogen-like model.", "At a charge of +1, it has 1 Se at 1.53 Å, and one Ag atom has moved 0.7 Å away from it.", "Only its likeliest places were calculated, so a lower one may have been missed. With so narrow a gap in r²SCAN the bands are far from parabolic, so the band mass is rough, and so is a shallow level's depth. Only the nearest neighbours are listed, so longer bonds may be left out.", "A shallow level's depth isn't the hybrid's own, since the model takes its mass and permittivity from the study in r²SCAN. The level (+1/0) lies so near the valence-band top that the charge +1 may not be stable.", "In r²SCAN+rVV10 the crystal's bands meet or nearly do, so its step to the valence-band top is rough.", "The remaining notes are on the crystal's structure and ground state.", "Another structure of this formula, one built by analogy in space group Cc, lies 16 meV per atom below the crystal."]}, "run_times": {"this_property": ["Our DFT code, r²SCAN single point, 2 runs (6 atoms): 8 s (72 k-points) and 24 s (540 k-points) on 4 vCPUs (AMD EPYC).", "Our DFT code, r²SCAN single point with band energies, 2 runs (6 atoms, 320 k-points): 13 s (bands at 210 k-points) and 27 s (bands at 711 k-points) on 16 vCPUs (AMD EPYC).", "Our DFT code, r²SCAN single point with band energies, 3 runs (6 atoms): from 12 s (135 k-points, bands at 4 k-points) to 23 s (320 k-points, bands at 36 k-points) on 4 vCPUs (AMD EPYC), summing to 56 s.", "Our DFT code, HSE06 single point with band energies, 3 runs (6 atoms, 135 k-points): from 2.1 min (bands at 5 k-points) to 2.4 min (bands at 7 k-points) on 16 vCPUs (AMD EPYC), summing to 6.8 min.", "Our DFT code, HSE06 single point (6 atoms, 135 k-points): 65 s on 16 vCPUs (AMD EPYC).", "Our DFT code, r²SCAN DFPT permittivity and Born charges with their ground state, stopped by an error (6 atoms, 48 k-points): 79 s on 16 vCPUs (AMD EPYC).", "Our DFT code, HSE06 DFPT permittivity and Born charges with their ground state (6 atoms, 48 k-points): 24 min on 16 vCPUs (AMD EPYC).", "Our DFT code, r²SCAN DFPT Γ-point phonons with their ground state (6 atoms, 48 k-points): 8.5 min on 4 vCPUs (AMD EPYC).", "pydefect, finite-size charge corrections, 14 runs: 2 to 3 s each on 4 vCPUs, summing to 37 s.", "Its runs, timed or not, include those on the perfect crystal, and the semilocal search for the defect's structures."]}}